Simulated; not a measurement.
{"formula": "Sc13Zr3", "space_group": "Amm2", "property": "magnetic moments under pressure", "method": {"name": "r²SCAN, from cells of slightly less and more volume with the shape and atoms relaxed, at 0 K", "program": "dft", "known_error": "In our tests of r²SCAN on three strongly magnetic metals, the net moment's fall with pressure was within 12% of the measured one in two of them, but three times too small in YFe₂, and in 29 crystals whose d ln m/d ln V was 1 or more, another meta-GGA found no magnetic order in half, and typically differed by a factor of two in the rest."}, "notes": ["The remaining notes are on the crystal's structure and ground state.", "r²SCAN can give a metal moments that are too large, or that the real one lacks, and can choose the wrong order."], "caution": "The crystal's structure or ground state is in some doubt; see the notes after the results.", "structure": {"cell": {"a": 6.584, "b": 10.505, "c": 11.369}, "sites": [["Sc", "2a", 0, 0, -0.0004], ["Sc", "2a", 0, 0, 0.4973], ["Sc", "2b", 0.5, 0, 0], ["Sc", "4c", 0.2515, 0, 0.748], ["Sc", "4d", 0, 0.2433, 0.1672], ["Sc", "4e", 0.5, 0.2459, 0.1647], ["Sc", "8f", 0.2526, 0.2431, 0.415], ["Zr", "2b", 0.5, 0, 0.4984], ["Zr", "4c", 0.2522, 0, 0.248]], "relaxed_in": "r²SCAN", "starting_structure": "a guess, made by putting other elements into another crystal's structure, and relaxing or resizing it with learned potentials"}, "values": {"log_moment_slope_with_log_volume": 0.28, "hydrostatic_bulk_modulus_GPa": 62.2}, "ground_state": {"method": "r²SCAN", "program": "dft", "energy_above_hull_meV_per_atom": 7, "magnetic_order": "ferromagnetic"}, "notes_on_the_results": {"notes": ["With 2% less and more volume (steps of 0.02 in ln V), and the shape and atoms relaxed, in the same magnetic order, the pressure changes by +1.29 and −1.20 GPa, which is a bulk modulus of 62.2 GPa. Each 1% of volume changes a by 0.31%, b by 0.37% and c by 0.31%.", "The integral of the spin density's size, which is 0.48 μB per atom, changes by −0.53% when squeezed and by +0.59% when stretched, so d ln m/d ln V is 0.28. The net moment changes by +0.010 and −0.011 μB per formula unit.", "The remaining notes are on the crystal's structure and ground state.", "Learned potentials relaxed some other structures of this formula and put them higher, and DFT didn't calculate them, so one may still be lower."]}, "run_times": {"this_property": ["r²SCAN relaxation in a fixed cell, 6 runs (16 atoms, 250 k-points, spin-polarised): from 1.7 min (1 step) to 5.6 min (4 steps) on 16 vCPUs (Intel Xeon), summing to 21 min."]}}